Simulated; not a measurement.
{"property": "core-level binding energies and their shifts (XPS)", "surface": "amorphous SiO₂ with 4.1 Si–CH₃ per nm²", "species": "imidazole (imidazole), adsorbed whole. No atom of it is within bonding distance of the surface. It donates 1 hydrogen bond.", "structure_from": "r²SCAN+rVV10 in our DFT code relaxed it, after a search with a learned potential. It's the lowest structure found in which the adsorbate stays whole, and its reactions, which may lead lower, weren't searched for. In that functional it lies at -0.72 eV from the clean slab and the free adsorbate.", "series": ["Core levels after adsorption of aromatic rings on amorphous SiO₂ with 4.1 Si–CH₃ per nm², changing the ring", "Core levels after adsorption of imidazole on the metals, nitrides and oxides that meet in selective deposition, changing the surface", "Core levels after adsorption of imidazole on amorphous SiO₂, changing how the surface is ended"], "slab": "The slab was cut from a glass that the learned potential PET-MAD-S 1.6 quenched from the melt, and that r²SCAN+rVV10 relaxed to zero stress. Its lower part is held, and the cut bonds there are capped with H or OH. That potential chose which silanols to condense, and annealed the top, and r²SCAN+rVV10 then chose among several forms. CH₃ took the place of every silanol's OH, and one Si bears two. Here its cell has 54 O, 29 Si, 28 H, 9 C and 2 N in all, on 1.45 nm², which makes 0.69 of the added species per nm². This is one patch of 1.5 nm² of one glass, whose sites differ from each other and from other patches'. It has strained small rings, and hollows about 5 Å deep. Its CH₃ are crowded, so taking one off can also release strain.", "definition": "A binding energy is the energy that takes one electron out of that atom's core shell, with the other electrons relaxed and the nuclei held, as in the main line of an X-ray photoelectron spectrum (XPS). It counts from the clean face's vacuum level, with the substrate's own lines held where they are on the clean face, as spectra are aligned in practice. A measured spectrum counts from the sample's Fermi level, and so lies several eV lower, so it's the distances between the lines here, the substrate's included, that compare with one. A shift is this line less the other, so that a positive one is a higher binding energy. Its initial-state part is the change in the depth of the shell's Kohn–Sham level without a hole, and its final-state part is the rest, which is negative where the hole is better screened. Satellites, multiplets and vibrations are left out.", "method": "Plane-wave PAW DFT in VASP 6.6.1, in r²SCAN, HSE06 and PBEsol, all on that one structure, with a cutoff of 450 eV, real-space projectors, Gaussian smearing of 0.05 eV, the Γ point, and the Coulomb kernel cut off across the vacuum. The PAW files are O, Si_GW, H, C and N_GW. Each energy is the difference of two self-consistent total energies, with and without the hole (ΔSCF). The hole is spherical and has no spin, and the rest of the core is frozen. The runs have no spin. The electron leaves the slab. Our own classical correction turns the thin slab, with a hole in every cell, into a thick solid with one hole. It treats the hole as a charge in a layered dielectric (after Komsa and Pasquarello, Phys. Rev. Lett. 110, 095505, 2013), whose permittivity is the slab's own answer to a field in r²SCAN. With a hole the bands' fillings are held, with few or no empty bands, so VASP's warnings of too few bands and of their order are expected. The energy is minimised until a step gains under 3 meV, or for at most 16 steps (twice, if those still gain over 30), in PBEsol from the ground state's orbitals, and then in each other functional from the last one's. That aims at the state which grows out of the ground state, though where the hole pulls an empty level down, electrons can drift into it. Charges are Bader's, from critic2, and count the hole's own. They're only a rough guide to a shift, since a hole makes its atom's basin swell, and the border between two atoms of one element moves easily. So a species' gain of Bader electrons overstates what the hole draws from the slab, most of all where its atom is bonded to the surface. A bond here is a distance within about 0.4 Å of the sum of two covalent radii.", "scale": "The calculation gives only differences, so each functional is made to match one measured line of each element, which no shift depends on: N 1s at 405.52 eV in NH3 gas (as given by Jana and Herbert, 2023); C 1s at 290.84 eV in CH4 gas (as given by Wang and Chong, 2025); O 1s at 539.9 eV in H2O gas (as given by Ozaki et al., 2016); Si 2p3/2 at 107.1 eV in SiH4 gas (our estimate from the 107.3 eV that Ozaki et al., 2016 give for Si 2p, which we take for the doublet's centre).", "known_errors": "Our lab check was on OH, water and small molecules on oxides, half of them on TiO₂. r²SCAN missed 14 measured shifts between two lines of one element in one sample by 0.30 eV on average, or 11% of their mean size (HSE06 by 0.31 eV and PBEsol by 0.29 eV), and by 1.1 at most, and had the right sign in 14 of the 14 of 0.2 eV or more. It missed 4 distances between lines of unlike elements by 0.34 eV on average, or 0.16% (HSE06 by 0.26 eV and PBEsol by 0.53 eV), and by 0.5 at most. That met our own marks. It had no case like this one, with such a species on this sort of substrate, so these values' errors may be larger. On the molecules by which we chose the PAW files, r²SCAN's shifts differed on average from those of all-electron PySCF, whose whole core relaxes, by 0.04 eV for N (1%; 8 molecules; 0.02 eV in the final-state part alone), 0.05 eV for C (1%; 10 molecules; 0.03 eV in the final-state part alone), 0.03 eV for O (2%; 8 molecules; 0.05 eV in the final-state part alone) and 0.18 eV for Si (7%; 6 molecules; 0.11 eV in the final-state part alone). In tests on a few insulators and semiconductors, a line moved by 0.03 eV on average and 0.16 at most with the holes twice as far apart, at the same coverage (21 holes, in PBEsol); by 0.03 eV on average and 0.10 at most with a thicker slab (9 holes, in PBEsol); by 0.01 eV on average and 0.08 at most with a finer k-mesh (15 holes, in PBEsol); by 0.03 eV on average and 0.13 at most with a cutoff of 600 eV and exact projectors (9 holes, in r²SCAN). Between our thin slabs of one compound, the distance of the substrate's own lines from each other varies by up to about 0.4 eV (0.7 in SrTiO₃). No shift of a surface species from a free molecule was checked against measurements, and such a one also has the error of the face's vacuum level. The lines are for this coverage, and include the field of the species in the other cells. In three PBEsol tests outside metals, a quarter of the coverage moved a line by 0.14 to 0.37 eV, or 14 to 27% of the species' change to the vacuum level. A line also depends on its structure: bonds 0.02 Å shorter moved one molecule's Hf 4f by 0.22 eV.", "substrate": {"about": "Its own lines are of a hole on one atom near the clean slab's middle, which is only 5 Å under its outermost atoms, moved by their initial-state shifts to the mean of that element's atoms there.", "binding_energy_eV": {"Si 2p3/2": {"r²SCAN": 108.09, "HSE06": 108.1, "PBEsol": 107.83}, "O 1s": {"r²SCAN": 537.34, "HSE06": 537.28, "PBEsol": 537.31}}, "standard_deviation_of_those_atoms'_levels_in_r²SCAN_eV": {"Si": 0.22, "O": 0.18}, "electronic_permittivity_in_the_slab's_middle_in_r²SCAN": 2.3, "change_of_the_vacuum_level_from_the_clean_face's_in_r²SCAN_eV": 0.26}, "lines": [{"line": "N 1s", "atom": "N1", "which_is": "N in imidazole (which has no bond to the surface), bonded to H and 2 C", "atoms_like_it_with_itself": 1, "bond_lengths_ang": {"H": [1.01], "C": [1.36, 1.37]}, "hydrogen_bonds": ["donated to O, 2.10 Å from the H"], "height_over_the_clean_face's_outermost_heavy_atom_ang": -2.1, "binding_energy_eV": {"r²SCAN": 405.11, "HSE06": 405.12, "PBEsol": 405.1}, "shifts": [{"from": "free imidazole's N bonded to H and 2 C", "eV": {"r²SCAN": -1.63, "HSE06": -1.64, "PBEsol": -1.7}, "initial-state_part_in_r²SCAN_eV": -0.57, "final-state_part_in_r²SCAN_eV": -1.06}], "in_r²SCAN": {"bader_charge_without_and_with_the_hole_e": [-1.37, -1.26], "species'_gain_of_bader_electrons_with_the_hole": 0.09, "correction_for_the_hole's_images_already_included_eV": 2.19}}, {"line": "C 1s", "atom": "C2", "which_is": "C in imidazole (which has no bond to the surface), bonded to H and 2 N", "atoms_like_it_with_itself": 1, "bond_lengths_ang": {"H": [1.08], "N": [1.31, 1.36]}, "height_over_the_clean_face's_outermost_heavy_atom_ang": -1.7, "binding_energy_eV": {"r²SCAN": 290.53, "HSE06": 290.59, "PBEsol": 290.5}, "shifts": [{"from": "free imidazole's C bonded to H and 2 N", "eV": {"r²SCAN": -1.39, "HSE06": -1.41, "PBEsol": -1.45}, "initial-state_part_in_r²SCAN_eV": -0.42, "final-state_part_in_r²SCAN_eV": -0.97}], "in_r²SCAN": {"bader_charge_without_and_with_the_hole_e": [1.1, -0.22], "species'_gain_of_bader_electrons_with_the_hole": 0.08, "correction_for_the_hole's_images_already_included_eV": 2.2}}, {"line": "N 1s", "atom": "N3", "which_is": "N in imidazole (which has no bond to the surface), bonded to 2 C", "atoms_like_it_with_itself": 1, "bond_lengths_ang": {"C": [1.31, 1.37]}, "height_over_the_clean_face's_outermost_heavy_atom_ang": -0.9, "binding_energy_eV": {"r²SCAN": 403.03, "HSE06": 403.08, "PBEsol": 403.09}, "shifts": [{"from": "free imidazole's N bonded to 2 C", "eV": {"r²SCAN": -1.3, "HSE06": -1.31, "PBEsol": -1.36}, "initial-state_part_in_r²SCAN_eV": -0.31, "final-state_part_in_r²SCAN_eV": -0.99}], "in_r²SCAN": {"bader_charge_without_and_with_the_hole_e": [-1.27, -1.13], "species'_gain_of_bader_electrons_with_the_hole": 0.08, "correction_for_the_hole's_images_already_included_eV": 2.22}}, {"line": "C 1s", "atom": "C4", "which_is": "C in imidazole (which has no bond to the surface), bonded to H, C and N", "atoms_like_it_with_itself": 1, "bond_lengths_ang": {"H": [1.08], "C": [1.37], "N": [1.37]}, "height_over_the_clean_face's_outermost_heavy_atom_ang": -0.6, "binding_energy_eV": {"r²SCAN": 289.56, "HSE06": 289.58, "PBEsol": 289.58}, "shifts": [{"from": "free imidazole's C bonded to H, C and N (the one at 290.84 eV in r²SCAN, 1.37 and 1.37 Å from its heavy neighbours)", "eV": {"r²SCAN": -1.28, "HSE06": -1.31, "PBEsol": -1.34}, "initial-state_part_in_r²SCAN_eV": -0.33, "final-state_part_in_r²SCAN_eV": -0.95}], "in_r²SCAN": {"bader_charge_without_and_with_the_hole_e": [0.43, -0.77], "species'_gain_of_bader_electrons_with_the_hole": 0.08, "correction_for_the_hole's_images_already_included_eV": 2.23}}, {"line": "C 1s", "atom": "C5", "which_is": "C in imidazole (which has no bond to the surface), bonded to H, C and N", "atoms_like_it_with_itself": 1, "bond_lengths_ang": {"H": [1.08], "C": [1.37], "N": [1.37]}, "height_over_the_clean_face's_outermost_heavy_atom_ang": -1.4, "binding_energy_eV": {"r²SCAN": 289.87, "HSE06": 289.89, "PBEsol": 289.89}, "shifts": [{"from": "free imidazole's C bonded to H, C and N (the one at 291.27 eV in r²SCAN, 1.37 and 1.37 Å from its heavy neighbours)", "eV": {"r²SCAN": -1.41, "HSE06": -1.42, "PBEsol": -1.48}, "initial-state_part_in_r²SCAN_eV": -0.45, "final-state_part_in_r²SCAN_eV": -0.96}], "in_r²SCAN": {"bader_charge_without_and_with_the_hole_e": [0.38, -0.79], "species'_gain_of_bader_electrons_with_the_hole": 0.08, "correction_for_the_hole's_images_already_included_eV": 2.22}}], "agreement_of_the_functionals": {"shifts_whose_sign_they_agree_on": 5, "shifts_whose_sign_they_disagree_on": 0, "their_mean_span": "0.06 eV, or 5% of the shifts' mean size"}, "clean_face's_top_atoms'_binding_energies_in_r²SCAN_eV": ["C bonded to 3 H and Si, 0.7 Å deep: 289.31"], "structure": {"about": "In Å, with z along the outward normal. The atoms with lines are numbered, and the rest of the species and the slab's nearest atoms follow.", "cell_ang": [[12.048, 0.0, 0.0], [-0.184, 12.041, 0.0], [0.0, 0.0, 22.0]], "atoms": ["N1 0.00 0.00 0.00", "C2 -0.43 1.24 0.34", "N3 -1.41 1.19 1.23", "C4 -1.60 -0.15 1.47", "C5 -0.74 -0.91 0.72", "H -2.34 -0.50 2.17", "H -0.57 -1.97 0.64", "H 0.77 -0.22 -0.62", "H -0.04 2.14 -0.11", "O 2.75 -0.89 -0.85", "H 2.08 1.82 1.26", "H -4.47 0.81 1.64", "H -3.53 2.11 2.35", "O 1.94 -2.93 0.55", "O -1.30 -3.97 -1.13", "O -2.31 3.63 -0.61", "H 1.78 -0.51 2.13", "H -3.91 -2.87 1.38", "O -0.15 3.42 -2.77", "O -2.61 0.98 -1.72", "Si 3.07 -1.79 0.53", "H -5.10 -1.78 2.10", "H 2.45 3.55 1.25", "O 0.46 -4.97 0.58", "C -4.52 1.83 2.00", "Si 3.29 -1.22 -2.36", "C 2.88 2.55 1.41", "O -2.32 -1.66 -2.18", "O 2.22 -1.00 -3.55", "Si -3.10 2.54 -1.54", "C 2.82 -0.85 2.09", "C -4.96 -2.76 1.64", "Si -0.72 -5.33 -0.44"]}, "run_times": ["the ground state of a slab in VASP, in PBEsol and then r²SCAN and then HSE06, with its answer to a field (122 atoms): 998 s on 16 vCPUs (AMD EPYC).", "a core hole of a slab in VASP, in PBEsol and then r²SCAN and then HSE06, 5 runs (122 atoms): 463 to 728 s each on 16 vCPUs (AMD EPYC, Intel Xeon)."]}